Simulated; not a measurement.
{"formula": "BaB4O7", "space_group": "Pnma", "property": "infrared spectrum", "method": {"name": "r²SCAN, from the harmonic vibrations at Γ and the Born charges", "program": "dft", "known_error": "In our tests of r²SCAN on 200 measured infrared and Raman lines of 41 crystals, half of the frequencies were within 1.6% and nine in ten within 7%, soft ones worst, but no intensity was compared with a measurement."}, "notes": ["By symmetry, the optical modes are 19Ag + 17B1g + 19B2g + 17B3g, seen in Raman spectra alone; 18B1u + 16B2u + 18B3u, seen in infrared spectra alone; and 17Au, seen in neither.", "Only a few kinds of bond are examined in naming a mode's motion, so it may also stretch others.", "The lines are at their harmonic, transverse frequencies. Stability away from Γ wasn't calculated. Intensities are areas, averaged over directions and for a mole of the formula as it's written. A relative one has the largest as 100, and is null where symmetry forbids the line. Brackets give the direction of the field that is absorbed. Only the main shares of the kinetic energy are given.", "The remaining notes are on the crystal's structure and ground state.", "The measured crystal that matches it was made under high pressure, and may be only metastable at normal pressure.", "The gap in r²SCAN is typically 20 to 30% too narrow, by our tests."], "values": {"infrared_active_lines": 52, "strongest_line_cm-1": 757, "its_intensity_km_per_mol": 1798, "total_intensity_km_per_mol": 12546, "highest_polar_longitudinal_frequency_cm-1": 1348, "lines": [{"frequency_cm-1": 85, "symmetry": "Ag", "relative_intensity": null, "raman_active": true, "kinetic_energy": "Ba 92%"}, {"frequency_cm-1": 93, "symmetry": "B2g", "relative_intensity": null, "raman_active": true, "kinetic_energy": "Ba 94%"}, {"frequency_cm-1": 95, "symmetry": "B3g", "relative_intensity": null, "raman_active": true, "kinetic_energy": "Ba 93%"}, {"frequency_cm-1": 102, "symmetry": "B3u (∥ a)", "relative_intensity": 0, "raman_active": false, "kinetic_energy": "Ba 98%"}, {"frequency_cm-1": 102, "symmetry": "Ag", "relative_intensity": null, "raman_active": true, "kinetic_energy": "Ba 94%"}, {"frequency_cm-1": 107, "symmetry": "Au", "relative_intensity": null, "raman_active": false, "kinetic_energy": "Ba 97%"}, {"frequency_cm-1": 119, "symmetry": "B1u (∥ c)", "relative_intensity": 0, "raman_active": false, "kinetic_energy": "Ba 91%"}, {"frequency_cm-1": 127, "symmetry": "B2g", "relative_intensity": null, "raman_active": true, "kinetic_energy": "Ba 98%"}, {"frequency_cm-1": 135, "symmetry": "B1g", "relative_intensity": null, "raman_active": true, "kinetic_energy": "Ba 99%"}, {"frequency_cm-1": 142, "symmetry": "B3u (∥ a)", "relative_intensity": 8, "raman_active": false, "kinetic_energy": "Ba 52%, O 36%"}, {"frequency_cm-1": 143, "symmetry": "B1u (∥ c)", "relative_intensity": 6, "raman_active": false, "kinetic_energy": "Ba 55%, O 34%"}, {"frequency_cm-1": 151, "symmetry": "B2u (∥ b)", "relative_intensity": 7, "raman_active": false, "kinetic_energy": "Ba 48%, O 39%"}, {"frequency_cm-1": 165, "symmetry": "B1g", "relative_intensity": null, "raman_active": true, "kinetic_energy": "O 91%"}, {"frequency_cm-1": 171, "symmetry": "Ag", "relative_intensity": null, "raman_active": true, "kinetic_energy": "O 81%"}, {"frequency_cm-1": 173, "symmetry": "Au", "relative_intensity": null, "raman_active": false, "kinetic_energy": "O 72%, B 27%"}, {"frequency_cm-1": 176, "symmetry": "B2u (∥ b)", "relative_intensity": 0, "raman_active": false, "kinetic_energy": "O 71%, B 25%"}, {"frequency_cm-1": 187, "symmetry": "B2g", "relative_intensity": null, "raman_active": true, "kinetic_energy": "O 84%"}, {"frequency_cm-1": 212, "symmetry": "Au", "relative_intensity": null, "raman_active": false, "kinetic_energy": "O 83%, B 16%"}, {"frequency_cm-1": 217, "symmetry": "Ag", "relative_intensity": null, "raman_active": true, "kinetic_energy": "O 89%"}, {"frequency_cm-1": 225, "symmetry": "B3g", "relative_intensity": null, "raman_active": true, "kinetic_energy": "O 83%"}, {"frequency_cm-1": 240, "symmetry": "B2g", "relative_intensity": null, "raman_active": true, "kinetic_energy": "O 89%"}, {"frequency_cm-1": 254, "symmetry": "B3u (∥ a)", "relative_intensity": 0, "raman_active": false, "kinetic_energy": "O 77%, B 21%"}, {"frequency_cm-1": 257, "symmetry": "B1g", "relative_intensity": null, "raman_active": true, "kinetic_energy": "O 88%"}, {"frequency_cm-1": 268, "symmetry": "B3u (∥ a)", "relative_intensity": 0, "raman_active": false, "kinetic_energy": "O 77%, B 23%"}, {"frequency_cm-1": 269, "symmetry": "Ag", "relative_intensity": null, "raman_active": true, "kinetic_energy": "O 83%, B 15%"}, {"frequency_cm-1": 269, "symmetry": "B1u (∥ c)", "relative_intensity": 0, "raman_active": false, "kinetic_energy": "O 82%"}, {"frequency_cm-1": 278, "symmetry": "B3g", "relative_intensity": null, "raman_active": true, "kinetic_energy": "O 82%, B 16%"}, {"frequency_cm-1": 284, "symmetry": "B1g", "relative_intensity": null, "raman_active": true, "kinetic_energy": "O 85%"}, {"frequency_cm-1": 304, "symmetry": "B2u (∥ b)", "relative_intensity": 0, "raman_active": false, "kinetic_energy": "O 85%, B 15%"}, {"frequency_cm-1": 311, "symmetry": "B1u (∥ c)", "relative_intensity": 0, "raman_active": false, "kinetic_energy": "O 95%"}, {"frequency_cm-1": 319, "symmetry": "B2g", "relative_intensity": null, "raman_active": true, "kinetic_energy": "O 81%, B 17%"}, {"frequency_cm-1": 336, "symmetry": "Ag", "relative_intensity": null, "raman_active": true, "kinetic_energy": "O 81%, B 19%"}, {"frequency_cm-1": 336, "symmetry": "B3u (∥ a)", "relative_intensity": 0, "raman_active": false, "kinetic_energy": "O 96%"}, {"frequency_cm-1": 340, "symmetry": "B3g", "relative_intensity": null, "raman_active": true, "kinetic_energy": "O 89%"}, {"frequency_cm-1": 356, "symmetry": "Au", "relative_intensity": null, "raman_active": false, "kinetic_energy": "O 92%"}, {"frequency_cm-1": 361, "symmetry": "B1u (∥ c)", "relative_intensity": 1, "raman_active": false, "kinetic_energy": "O 91%"}, {"frequency_cm-1": 383, "symmetry": "B2g", "relative_intensity": null, "raman_active": true, "kinetic_energy": "O 90%"}, {"frequency_cm-1": 394, "symmetry": "Au", "relative_intensity": null, "raman_active": false, "kinetic_energy": "O 82%, B 17%"}, {"frequency_cm-1": 395, "symmetry": "B3g", "relative_intensity": null, "raman_active": true, "kinetic_energy": "O 88%"}, {"frequency_cm-1": 395, "symmetry": "B2g", "relative_intensity": null, "raman_active": true, "kinetic_energy": "O 81%, B 19%"}, {"frequency_cm-1": 399, "symmetry": "B2u (∥ b)", "relative_intensity": 0, "raman_active": false, "kinetic_energy": "O 91%"}, {"frequency_cm-1": 407, "symmetry": "B3u (∥ a)", "relative_intensity": 0, "raman_active": false, "kinetic_energy": "O 96%"}, {"frequency_cm-1": 411, "symmetry": "B1u (∥ c)", "relative_intensity": 1, "raman_active": false, "kinetic_energy": "O 83%, B 17%"}, {"frequency_cm-1": 416, "symmetry": "Ag", "relative_intensity": null, "raman_active": true, "kinetic_energy": "O 91%"}, {"frequency_cm-1": 444, "symmetry": "B2g", "relative_intensity": null, "raman_active": true, "kinetic_energy": "O 90%"}, {"frequency_cm-1": 454, "symmetry": "B2u (∥ b)", "relative_intensity": 0, "raman_active": false, "kinetic_energy": "O 97%"}, {"frequency_cm-1": 455, "symmetry": "B3g", "relative_intensity": null, "raman_active": true, "kinetic_energy": "O 67%, B 33%"}, {"frequency_cm-1": 456, "symmetry": "B1g", "relative_intensity": null, "raman_active": true, "kinetic_energy": "O 66%, B 34%"}, {"frequency_cm-1": 461, "symmetry": "B3u (∥ a)", "relative_intensity": 2, "raman_active": false, "kinetic_energy": "O 96%"}, {"frequency_cm-1": 469, "symmetry": "Au", "relative_intensity": null, "raman_active": false, "kinetic_energy": "O 89%"}, {"frequency_cm-1": 481, "symmetry": "B1g", "relative_intensity": null, "raman_active": true, "kinetic_energy": "O 86%"}, {"frequency_cm-1": 482, "symmetry": "Ag", "relative_intensity": null, "raman_active": true, "kinetic_energy": "O 89%"}, {"frequency_cm-1": 492, "symmetry": "B1u (∥ c)", "relative_intensity": 3, "raman_active": false, "kinetic_energy": "O 90%"}, {"frequency_cm-1": 496, "symmetry": "B1u (∥ c)", "relative_intensity": 0, "raman_active": false, "kinetic_energy": "O 94%"}, {"frequency_cm-1": 503, "symmetry": "B3u (∥ a)", "relative_intensity": 2, "raman_active": false, "kinetic_energy": "O 96%"}, {"frequency_cm-1": 517, "symmetry": "B1g", "relative_intensity": null, "raman_active": true, "kinetic_energy": "O 51%, B 49%"}, {"frequency_cm-1": 551, "symmetry": "B3g", "relative_intensity": null, "raman_active": true, "kinetic_energy": "B 51%, O 49%"}, {"frequency_cm-1": 555, "symmetry": "Ag", "relative_intensity": null, "raman_active": true, "kinetic_energy": "O 82%, B 18%"}, {"frequency_cm-1": 560, "symmetry": "Ag", "relative_intensity": null, "raman_active": true, "kinetic_energy": "O 55%, B 45%"}, {"frequency_cm-1": 567, "symmetry": "B2g", "relative_intensity": null, "raman_active": true, "kinetic_energy": "O 84%, B 16%"}, {"frequency_cm-1": 569, "symmetry": "B1g", "relative_intensity": null, "raman_active": true, "kinetic_energy": "O 66%, B 34%"}, {"frequency_cm-1": 571, "symmetry": "B3g", "relative_intensity": null, "raman_active": true, "kinetic_energy": "O 61%, B 39%"}, {"frequency_cm-1": 572, "symmetry": "Au", "relative_intensity": null, "raman_active": false, "kinetic_energy": "O 58%, B 42%"}, {"frequency_cm-1": 581, "symmetry": "B2u (∥ b)", "relative_intensity": 0, "raman_active": false, "kinetic_energy": "O 83%, B 17%"}, {"frequency_cm-1": 596, "symmetry": "B2g", "relative_intensity": null, "raman_active": true, "kinetic_energy": "O 72%, B 28%"}, {"frequency_cm-1": 596, "symmetry": "Au", "relative_intensity": null, "raman_active": false, "kinetic_energy": "O 54%, B 46%"}, {"frequency_cm-1": 601, "symmetry": "B1u (∥ c)", "relative_intensity": 46, "raman_active": false, "kinetic_energy": "B 76%, O 24%", "motion": "stretches B–O"}, {"frequency_cm-1": 606, "symmetry": "B3u (∥ a)", "relative_intensity": 7, "raman_active": false, "kinetic_energy": "O 87%"}, {"frequency_cm-1": 621, "symmetry": "B1g", "relative_intensity": null, "raman_active": true, "kinetic_energy": "B 79%, O 21%", "motion": "stretches B–O"}, {"frequency_cm-1": 624, "symmetry": "B1u (∥ c)", "relative_intensity": 1, "raman_active": false, "kinetic_energy": "O 89%"}, {"frequency_cm-1": 626, "symmetry": "B2u (∥ b)", "relative_intensity": 19, "raman_active": false, "kinetic_energy": "B 65%, O 35%", "motion": "stretches B–O"}, {"frequency_cm-1": 627, "symmetry": "B2g", "relative_intensity": null, "raman_active": true, "kinetic_energy": "O 62%, B 38%"}, {"frequency_cm-1": 631, "symmetry": "Ag", "relative_intensity": null, "raman_active": true, "kinetic_energy": "B 54%, O 46%", "motion": "stretches B–O"}, {"frequency_cm-1": 639, "symmetry": "Au", "relative_intensity": null, "raman_active": false, "kinetic_energy": "O 63%, B 37%"}, {"frequency_cm-1": 649, "symmetry": "B3g", "relative_intensity": null, "raman_active": true, "kinetic_energy": "O 64%, B 36%", "motion": "stretches B–O"}, {"frequency_cm-1": 649, "symmetry": "B2u (∥ b)", "relative_intensity": 16, "raman_active": false, "kinetic_energy": "O 65%, B 35%"}, {"frequency_cm-1": 671, "symmetry": "B2g", "relative_intensity": null, "raman_active": true, "kinetic_energy": "O 56%, B 44%", "motion": "stretches B–O"}, {"frequency_cm-1": 671, "symmetry": "B1g", "relative_intensity": null, "raman_active": true, "kinetic_energy": "O 92%"}, {"frequency_cm-1": 672, "symmetry": "B3u (∥ a)", "relative_intensity": 10, "raman_active": false, "kinetic_energy": "B 60%, O 40%", "motion": "stretches B–O"}, {"frequency_cm-1": 677, "symmetry": "Ag", "relative_intensity": null, "raman_active": true, "kinetic_energy": "O 76%, B 24%"}, {"frequency_cm-1": 684, "symmetry": "Au", "relative_intensity": null, "raman_active": false, "kinetic_energy": "O 71%, B 29%"}, {"frequency_cm-1": 699, "symmetry": "B1u (∥ c)", "relative_intensity": 19, "raman_active": false, "kinetic_energy": "O 63%, B 36%"}, {"frequency_cm-1": 709, "symmetry": "Au", "relative_intensity": null, "raman_active": false, "kinetic_energy": "B 57%, O 43%", "motion": "stretches B–O"}, {"frequency_cm-1": 709, "symmetry": "Ag", "relative_intensity": null, "raman_active": true, "kinetic_energy": "O 58%, B 42%", "motion": "stretches B–O"}, {"frequency_cm-1": 713, "symmetry": "B3g", "relative_intensity": null, "raman_active": true, "kinetic_energy": "O 65%, B 35%"}, {"frequency_cm-1": 737, "symmetry": "B1g", "relative_intensity": null, "raman_active": true, "kinetic_energy": "O 64%, B 36%", "motion": "stretches B–O"}, {"frequency_cm-1": 744, "symmetry": "B2u (∥ b)", "relative_intensity": 7, "raman_active": false, "kinetic_energy": "O 52%, B 47%", "motion": "stretches B–O"}, {"frequency_cm-1": 747, "symmetry": "B1u (∥ c)", "relative_intensity": 35, "raman_active": false, "kinetic_energy": "O 58%, B 42%"}, {"frequency_cm-1": 757, "symmetry": "B3u (∥ a)", "relative_intensity": 100, "raman_active": false, "kinetic_energy": "O 51%, B 49%", "motion": "stretches B–O"}, {"frequency_cm-1": 761, "symmetry": "B1u (∥ c)", "relative_intensity": 30, "raman_active": false, "kinetic_energy": "O 84%, B 16%"}, {"frequency_cm-1": 774, "symmetry": "B3g", "relative_intensity": null, "raman_active": true, "kinetic_energy": "O 89%"}, {"frequency_cm-1": 780, "symmetry": "B2u (∥ b)", "relative_intensity": 6, "raman_active": false, "kinetic_energy": "O 80%, B 20%"}, {"frequency_cm-1": 787, "symmetry": "Au", "relative_intensity": null, "raman_active": false, "kinetic_energy": "O 81%, B 19%"}, {"frequency_cm-1": 789, "symmetry": "B3u (∥ a)", "relative_intensity": 2, "raman_active": false, "kinetic_energy": "O 91%"}, {"frequency_cm-1": 791, "symmetry": "B2g", "relative_intensity": null, "raman_active": true, "kinetic_energy": "O 88%"}, {"frequency_cm-1": 792, "symmetry": "Ag", "relative_intensity": null, "raman_active": true, "kinetic_energy": "O 85%, B 15%"}, {"frequency_cm-1": 793, "symmetry": "B1g", "relative_intensity": null, "raman_active": true, "kinetic_energy": "O 84%, B 16%"}, {"frequency_cm-1": 855, "symmetry": "B2u (∥ b)", "relative_intensity": 26, "raman_active": false, "kinetic_energy": "O 57%, B 43%", "motion": "stretches B–O"}, {"frequency_cm-1": 865, "symmetry": "B3g", "relative_intensity": null, "raman_active": true, "kinetic_energy": "O 54%, B 46%", "motion": "stretches B–O"}, {"frequency_cm-1": 867, "symmetry": "B3u (∥ a)", "relative_intensity": 40, "raman_active": false, "kinetic_energy": "O 72%, B 28%", "motion": "stretches B–O"}, {"frequency_cm-1": 870, "symmetry": "Ag", "relative_intensity": null, "raman_active": true, "kinetic_energy": "B 52%, O 48%", "motion": "stretches B–O"}, {"frequency_cm-1": 878, "symmetry": "B1u (∥ c)", "relative_intensity": 12, "raman_active": false, "kinetic_energy": "O 61%, B 39%", "motion": "stretches B–O"}, {"frequency_cm-1": 884, "symmetry": "B2g", "relative_intensity": null, "raman_active": true, "kinetic_energy": "B 63%, O 37%", "motion": "stretches B–O"}, {"frequency_cm-1": 903, "symmetry": "Au", "relative_intensity": null, "raman_active": false, "kinetic_energy": "O 63%, B 37%", "motion": "stretches B–O"}, {"frequency_cm-1": 918, "symmetry": "B2u (∥ b)", "relative_intensity": 0, "raman_active": false, "kinetic_energy": "B 75%, O 25%", "motion": "stretches B–O"}, {"frequency_cm-1": 922, "symmetry": "B3g", "relative_intensity": null, "raman_active": true, "kinetic_energy": "B 85%", "motion": "stretches B–O"}, {"frequency_cm-1": 927, "symmetry": "B1g", "relative_intensity": null, "raman_active": true, "kinetic_energy": "B 63%, O 37%", "motion": "stretches B–O"}, {"frequency_cm-1": 935, "symmetry": "Au", "relative_intensity": null, "raman_active": false, "kinetic_energy": "B 63%, O 37%", "motion": "stretches B–O"}, {"frequency_cm-1": 936, "symmetry": "B3u (∥ a)", "relative_intensity": 11, "raman_active": false, "kinetic_energy": "B 80%, O 20%", "motion": "stretches B–O"}, {"frequency_cm-1": 950, "symmetry": "B3u (∥ a)", "relative_intensity": 0, "raman_active": false, "kinetic_energy": "B 76%, O 24%", "motion": "stretches B–O"}, {"frequency_cm-1": 951, "symmetry": "B2g", "relative_intensity": null, "raman_active": true, "kinetic_energy": "B 70%, O 30%", "motion": "stretches B–O"}, {"frequency_cm-1": 951, "symmetry": "B2u (∥ b)", "relative_intensity": 48, "raman_active": false, "kinetic_energy": "O 53%, B 47%", "motion": "stretches B–O"}, {"frequency_cm-1": 963, "symmetry": "B1u (∥ c)", "relative_intensity": 33, "raman_active": false, "kinetic_energy": "B 89%", "motion": "stretches B–O"}, {"frequency_cm-1": 972, "symmetry": "Ag", "relative_intensity": null, "raman_active": true, "kinetic_energy": "B 64%, O 36%", "motion": "stretches B–O"}, {"frequency_cm-1": 980, "symmetry": "Au", "relative_intensity": null, "raman_active": false, "kinetic_energy": "B 72%, O 28%", "motion": "stretches B–O"}, {"frequency_cm-1": 985, "symmetry": "B1g", "relative_intensity": null, "raman_active": true, "kinetic_energy": "B 65%, O 35%", "motion": "stretches B–O"}, {"frequency_cm-1": 989, "symmetry": "B2u (∥ b)", "relative_intensity": 61, "raman_active": false, "kinetic_energy": "B 64%, O 36%", "motion": "stretches B–O"}, {"frequency_cm-1": 995, "symmetry": "B3g", "relative_intensity": null, "raman_active": true, "kinetic_energy": "B 51%, O 49%", "motion": "stretches B–O"}, {"frequency_cm-1": 995, "symmetry": "B2g", "relative_intensity": null, "raman_active": true, "kinetic_energy": "B 51%, O 49%", "motion": "stretches B–O"}, {"frequency_cm-1": 1017, "symmetry": "B3u (∥ a)", "relative_intensity": 8, "raman_active": false, "kinetic_energy": "B 88%", "motion": "stretches B–O"}, {"frequency_cm-1": 1018, "symmetry": "Ag", "relative_intensity": null, "raman_active": true, "kinetic_energy": "B 90%", "motion": "stretches B–O"}, {"frequency_cm-1": 1029, "symmetry": "B3g", "relative_intensity": null, "raman_active": true, "kinetic_energy": "O 71%, B 29%", "motion": "stretches B–O"}, {"frequency_cm-1": 1031, "symmetry": "B1u (∥ c)", "relative_intensity": 4, "raman_active": false, "kinetic_energy": "B 87%", "motion": "stretches B–O"}, {"frequency_cm-1": 1053, "symmetry": "B2u (∥ b)", "relative_intensity": 0, "raman_active": false, "kinetic_energy": "O 54%, B 46%", "motion": "stretches B–O"}, {"frequency_cm-1": 1053, "symmetry": "B3u (∥ a)", "relative_intensity": 44, "raman_active": false, "kinetic_energy": "O 56%, B 44%", "motion": "stretches B–O"}, {"frequency_cm-1": 1071, "symmetry": "B1g", "relative_intensity": null, "raman_active": true, "kinetic_energy": "O 59%, B 41%", "motion": "stretches B–O"}, {"frequency_cm-1": 1080, "symmetry": "B2g", "relative_intensity": null, "raman_active": true, "kinetic_energy": "B 77%, O 23%", "motion": "stretches B–O"}, {"frequency_cm-1": 1094, "symmetry": "B2g", "relative_intensity": null, "raman_active": true, "kinetic_energy": "O 51%, B 49%", "motion": "stretches B–O"}, {"frequency_cm-1": 1106, "symmetry": "B1g", "relative_intensity": null, "raman_active": true, "kinetic_energy": "B 73%, O 27%", "motion": "stretches B–O"}, {"frequency_cm-1": 1114, "symmetry": "Ag", "relative_intensity": null, "raman_active": true, "kinetic_energy": "B 74%, O 26%", "motion": "stretches B–O"}, {"frequency_cm-1": 1118, "symmetry": "B3g", "relative_intensity": null, "raman_active": true, "kinetic_energy": "B 62%, O 38%", "motion": "stretches B–O"}, {"frequency_cm-1": 1134, "symmetry": "B1g", "relative_intensity": null, "raman_active": true, "kinetic_energy": "B 51%, O 49%", "motion": "stretches B–O"}, {"frequency_cm-1": 1144, "symmetry": "Ag", "relative_intensity": null, "raman_active": true, "kinetic_energy": "O 53%, B 47%", "motion": "stretches B–O"}, {"frequency_cm-1": 1167, "symmetry": "B3g", "relative_intensity": null, "raman_active": true, "kinetic_energy": "B 70%, O 30%", "motion": "stretches B–O"}, {"frequency_cm-1": 1185, "symmetry": "Au", "relative_intensity": null, "raman_active": false, "kinetic_energy": "B 63%, O 37%", "motion": "stretches B–O"}, {"frequency_cm-1": 1190, "symmetry": "B2g", "relative_intensity": null, "raman_active": true, "kinetic_energy": "B 73%, O 27%", "motion": "stretches B–O"}, {"frequency_cm-1": 1214, "symmetry": "Au", "relative_intensity": null, "raman_active": false, "kinetic_energy": "B 54%, O 46%", "motion": "stretches B–O"}, {"frequency_cm-1": 1220, "symmetry": "B1u (∥ c)", "relative_intensity": 26, "raman_active": false, "kinetic_energy": "B 65%, O 35%", "motion": "stretches B–O"}, {"frequency_cm-1": 1225, "symmetry": "B1u (∥ c)", "relative_intensity": 0, "raman_active": false, "kinetic_energy": "B 53%, O 47%", "motion": "stretches B–O"}, {"frequency_cm-1": 1228, "symmetry": "B2u (∥ b)", "relative_intensity": 52, "raman_active": false, "kinetic_energy": "B 63%, O 37%", "motion": "stretches B–O"}, {"frequency_cm-1": 1347, "symmetry": "B3u (∥ a)", "relative_intensity": 0, "raman_active": false, "kinetic_energy": "B 66%, O 34%", "motion": "stretches B–O"}]}, "structure": {"cell": {"a": 9.014, "b": 10.997, "c": 4.306}, "sites": [["Ba", "4c", 0.1473, 0.25, 0.2297], ["B", "8d", 0.0894, 0.6264, 0.2062], ["B", "8d", 0.1578, 0.0005, 0.7216], ["O", "4c", 0.3665, 0.25, 0.7861], ["O", "8d", 0.0634, 0.1045, 0.7041], ["O", "8d", 0.1089, 0.6059, 0.8748], ["O", "8d", 0.1957, 0.538, 0.3777]], "relaxed_in": "r²SCAN", "starting_structure": "a measured one from the Crystallography Open Database"}, "ground_state": {"method": "r²SCAN", "program": "dft", "energy_above_hull_meV_per_atom": 0, "magnetic_order": "none"}, "notes_on_the_results": {"notes": ["The Born charges, as means over directions and each element's atoms, are 2.82 for Ba, 2.61 for B and −1.89 for O. A line's dipole needn't follow from the mean Born charges, since their principal values run from −2.77 to −1.19 for O."]}, "run_times": {"this_property": ["r²SCAN DFPT Γ-point phonons, permittivity and Born charges with their ground state (48 atoms, 24 k-points, further k-points of its own for the field's response): 1.9 min on 16 vCPUs (AMD EPYC)."]}}